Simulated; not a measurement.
{"formula": "BaAuIn6", "space_group": "P4/mmm", "property": "relaxed structure and formation energy", "method": {"name": "r²SCAN", "program": "dft", "known_error": "On alloys and other crystals with few anions or none in our tests, it missed measured formation enthalpies by 0.05 eV per atom and volumes by 1.5% on average. Its competing phases and elements may have used one too. Put on one zero, their energies agreed within 0.13 meV per atom in nine of ten, but about one magnetic run in fifty ended in another state."}, "notes": ["A learned potential took the relaxation's first steps, and DFT finished it. No distortion of lower symmetry was looked for, except any that an order of spins or orbitals brings, so the crystal may be unstable against one.", "The values with spin–orbit coupling rest on a further run, with no atom moved. All the others leave it out.", "The hull is built from a list of measured and predicted phases of these elements, in the same method. Most of those were relaxed by a learned potential and then loosely by DFT, which in a few left the potential's cell as it was.", "In our tests the cohesive energies of 22 transition metals missed by 0.4 eV per atom on average, and a compound carries its elements' errors in proportion.", "The states at the Fermi level are averaged over about 0.1 eV.", "A label such as In1 counts that element's sites, in the structure's order.", "The formation energy is relative to bcc Ba, fcc Au and tetragonal In.", "Our list of phases has no other structure of this formula, so none was compared."], "structure": {"cell": {"a": 4.954, "c": 8.973}, "sites": [["Ba", "1a", 0, 0, 0], ["Au", "1b", 0, 0, 0.5], ["In", "2h", 0.5, 0.5, 0.1554], ["In", "4i", 0, 0.5, 0.3326]], "relaxed_in": "r²SCAN", "before_relaxation": {"source": "a calculated one from the Alexandria database", "space_group": "P4/mmm", "cell": {"a": 4.998, "c": 9.132}, "sites": [["Ba", "1a", 0, 0, 0], ["Au", "1b", 0, 0, 0.5], ["In", "2h", 0.5, 0.5, 0.1539], ["In", "4i", 0, 0.5, 0.3327]]}}, "values": {"formation_energy_eV_per_atom": -0.429, "energy_above_hull_meV_per_atom": 8, "cohesive_energy_eV_per_atom": 2.91, "band_gap_eV": 0.0, "states_at_fermi_level_per_eV_per_atom": 0.3, "unenhanced_sommerfeld_coefficient_mJ_per_K2_per_mol_of_atoms": 0.7, "density_g_per_cm3": 7.72, "volume_Å3_per_atom": 27.53, "magnetic_order": "none", "formation_energy_with_spin_orbit_eV_per_atom": -0.437, "band_gap_with_spin_orbit_eV": 0.0, "states_at_fermi_level_with_spin_orbit_per_eV_per_atom": 0.3, "dimensions_of_bonding": 3, "is_polar": false, "nearest_neighbours_Å": {"In–In": 2.79, "Au–In": 2.9, "Ba–In": 3.77}, "neighbours": {"Ba": "16 In (8 at 3.77 and 8 at 3.88 Å)", "Au": "8 In at 2.90 Å [cube]", "In1": "5 In (1 at 2.79 and 4 at 2.94 Å) and 4 Ba at 3.77 Å", "In2": "2 Au at 2.90 Å, 7 In (2 at 2.94, 1 at 3.00 and 4 at 3.50 Å) and 2 Ba at 3.88 Å"}, "lowest_mixture_of_other_formulas": [{"formula": "BaIn4", "space_group": "I4/mmm", "share_of_atoms": 0.625, "formation_energy_eV_per_atom": -0.513, "structure_is_from": "the Materials Project"}, {"formula": "AuIn2", "space_group": "Fm-3m", "share_of_atoms": 0.375, "formation_energy_eV_per_atom": -0.312, "structure_is_from": "the Materials Project"}], "energy_above_that_mixture_meV_per_atom": 8}, "notes_on_the_results": {"notes": ["The relaxed crystal is itself among the listed phases, one from Alexandria.", "No moments survive from a start with parallel spins."]}, "run_times": {"relaxation_and_ground_state": ["The learned potential PET-MAD, first guess at the structure, which DFT may not use (8 atoms): 24 s on 4 vCPUs (AMD EPYC).", "r²SCAN single point, 4 runs (8 atoms): from 9 s (150 k-points, light settings) to 14 s (392 k-points) on 4 vCPUs (AMD EPYC), summing to 47 s.", "r²SCAN relaxation (8 atoms, 192 k-points, 5 steps): 18 s on 4 vCPUs (AMD EPYC).", "r²SCAN single point with band energies (8 atoms, 192 k-points, bands at 123 k-points): 17 s on 16 vCPUs (AMD EPYC).", "r²SCAN single point with density of states (8 atoms, 108 k-points, 864-point k-mesh for the density of states): 21 s on 4 vCPUs (AMD EPYC).", "r²SCAN+SOC single point with density of states (8 atoms, 108 k-points, 864-point k-mesh for the density of states): 25 s on 16 vCPUs (AMD EPYC).", "Together these used 19 vCPU-minutes."]}}